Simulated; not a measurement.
{"formula": "NaScSn2F8", "space_group": "P-1", "property": "spin–orbit splittings at the band edges", "method": {"name": "r²SCAN with spin–orbit coupling", "program": "dft", "known_error": "In our tests on 11 semiconductors with no atom heavier than tellurium, r²SCAN's split-off energies were typically 5% under the measured ones (in Carrier and Wei, arXiv:cond-mat/0403409), while its gaps are usually too narrow, and its spin splittings have had only one test against measurement (Sakano et al., arXiv:1205.3005)."}, "notes": ["The bands, and so the gap, were made self-consistent with spin–orbit coupling, with no atom moved.", "The crystal has an inversion, which with time reversal keeps every level twofold, so no band's spins are split.", "Coordinates of k are in the reciprocal axes of the conventional cell.", "The remaining notes are on the crystal's structure and ground state.", "The gap of a halide in r²SCAN+rVV10 is typically 25 to 35% too narrow, by our tests."], "caution": "The crystal's structure or ground state is in some doubt; see the notes after the results.", "values": {"r²SCAN_gap_without_the_coupling_eV": 4.47, "r²SCAN_gap_with_the_coupling_eV": 4.45, "valence_top_at": "zone-boundary point k = (0.5, 0.5, 0)", "conduction_bottom_at": "zone-boundary point k = (0, 0.5, 0)", "valence_spin_splitting_meV": 0, "valence_spin_splitting_coefficient_α_eV_Å": 0, "conduction_spin_splitting_meV": 0, "conduction_spin_splitting_coefficient_α_eV_Å": 0}, "structure": {"cell": {"a": 5.396, "b": 5.428, "c": 7.763, "alpha": 68.37, "beta": 65.52, "gamma": 77.71}, "sites": [["Na", "1a", 0, 0, 0], ["Sc", "1b", 0, 0, 0.5], ["Sn", "2i", 0.4185, 0.4718, 0.8008], ["F", "2i", 0.3477, 0.2038, 0.358], ["F", "2i", 0.0729, -0.1342, 0.7517], ["F", "2i", 0.2337, 0.6826, 0.4292], ["F", "2i", 0.3033, 0.6691, 0.0451]], "relaxed_in": "r²SCAN+rVV10", "starting_structure": "a calculated one from the Alexandria database"}, "ground_state": {"method": "r²SCAN+rVV10", "program": "dft", "energy_above_hull_meV_per_atom": 50, "magnetic_order": "none"}, "notes_on_the_results": {"notes": ["Without the coupling, neither edge is a threefold level that lies clear of the other bands, so no split-off energy is given.", "The remaining notes are on the crystal's structure and ground state.", "The crystal's relaxation moved far from the starting structure.", "The crystal's strongest bonds, judged by their lengths, formed layers before its relaxation, and now form a three-dimensional network."]}, "run_times": {"this_property": ["r²SCAN single point (12 atoms, 60 k-points): 17 s on 4 vCPUs (Intel Xeon).", "r²SCAN single point (12 atoms, 245 k-points): 12 s on 16 vCPUs (Intel Xeon).", "r²SCAN single point with band energies (12 atoms, 60 k-points, bands at 186 k-points): 12 s on 16 vCPUs (Intel Xeon).", "r²SCAN single point with band energies (12 atoms, 60 k-points, bands at 30 k-points): 21 s on 4 vCPUs (Intel Xeon).", "r²SCAN+SOC single point with band energies (12 atoms, 60 k-points, with a search for the band edges over many further k-points): 15 s on 16 vCPUs (Intel Xeon).", "Together these used 13 vCPU-minutes."]}}